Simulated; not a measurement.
{"formula": "LaIn3S6", "space_group": "P2_1/m", "property": "elastic stiffness", "method": {"name": "r²SCAN, from the stresses under strains of about 1% with the atoms relaxed, at 0 K", "program": "dft", "known_error": "In our tests of r²SCAN on semiconductors and insulators without moments, the bulk modulus was typically 6% from the measured one (167 crystals), and the shear modulus 4%, mostly too high (57)."}, "notes": ["The constants are the independent ones, in Voigt's notation, with x along a and y in the plane of a and b.", "The first three moduli are a polycrystal's, as Hill's means of Reuss's and Voigt's bounds, and they give the sound speeds and the Debye temperature. The hydrostatic bulk modulus is a single crystal's, in the limit of zero pressure. The minimum conductivity is Cahill's estimate of what vibrations alone would carry in the same solid fully disordered, at high temperature, and isn't the crystal's.", "An elastically stable crystal can still have unstable vibrations.", "The remaining notes are on the crystal's structure and ground state.", "The gap in r²SCAN is typically 20 to 30% too narrow, by our tests."], "structure": {"cell": {"a": 11.044, "b": 3.921, "c": 11.359, "beta": 113.07}, "sites": [["La", "2e", 0.2094, 0.25, 0.0591], ["In", "2e", 0.3331, 0.25, 0.4487], ["In", "2e", 0.6015, 0.25, 0.1705], ["In", "2e", 0.9814, 0.25, 0.7028], ["S", "2e", 0.1028, 0.25, 0.4513], ["S", "2e", 0.2389, 0.25, 0.7923], ["S", "2e", 0.5585, 0.25, 0.3928], ["S", "2e", 0.5801, 0.25, 0.9246], ["S", "2e", 0.7555, 0.25, 0.7307], ["S", "2e", 0.9634, 0.25, 0.1074]], "relaxed_in": "r²SCAN", "starting_structure": "a calculated one from the Alexandria database"}, "values": {"bulk_modulus_GPa": 67.8, "shear_modulus_GPa": 27.9, "young_modulus_GPa": 73.7, "poisson_ratio": 0.32, "elastically_stable": true, "elastic_constants_GPa": {"C11": 111, "C12": 58.4, "C13": 49.1, "C22": 133, "C23": 37.2, "C33": 90.6, "C44": 19.8, "C55": 26.3, "C66": 35.3, "C15": 7.3, "C25": 2.3, "C35": 2.6, "C46": -1.0}, "density_g_per_cm3": 4.96, "hydrostatic_bulk_modulus_GPa": 66.2, "bulk_modulus_bounds_GPa": [66.2, 69.3], "shear_modulus_bounds_GPa": [26.9, 28.9], "universal_anisotropy_index": 0.41, "bulk_over_shear_modulus": 2.43, "young_moduli_along_x_y_z_GPa": [70.6, 100, 67.6], "linear_compressibilities_along_x_y_z_per_TPa": [3.88, 3.78, 7.45], "longitudinal_sound_speed_km_per_s": 4.6, "transverse_sound_speed_km_per_s": 2.37, "mean_sound_speed_km_per_s": 2.66, "debye_temperature_K": 280, "minimum_lattice_thermal_conductivity_W_per_m_K": 0.65}, "measured": ["Measured on LaIn3S6 (orthorhombic, Pbam): density 4.1 g/cm³ (directly measured density)."], "ground_state": {"method": "r²SCAN", "program": "dft", "energy_above_hull_meV_per_atom": 31, "magnetic_order": "none"}, "run_times": {"this_property": ["r²SCAN relaxation in a fixed cell for the elastic constants, 9 runs (20 atoms, 48 k-points): from 17 s (3 steps) to 59 s (6 steps) on 16 vCPUs (Intel Xeon), summing to 5.8 min."]}}